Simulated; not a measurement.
{"formula": "Ba3ZnIr2O9", "space_group": "P6_3/mmc", "property": "effective masses", "method": {"name": "r²SCAN without spin–orbit coupling or phonons, as the bare bands' conductivity masses, averaged over each edge's carriers at 300 K", "program": "The DFT code and BoltzTraP2 26.3.1", "known_error": "Our tests don't cover masses that fail their checks, or that are from a gap under 0.1 eV."}, "notes": ["The remaining notes are on the crystal's structure and ground state.", "The magnetic orders were compared without spin–orbit coupling, which is strong on Ir, and can change which is lowest.", "r²SCAN can choose the wrong magnetic order, or give one to a crystal that really has none."], "caution": "Some of these results are doubtful; see the notes after them.", "values": {"electron_mass_mₑ": null, "hole_mass_mₑ": null}, "structure": {"cell": {"a": 5.764, "c": 14.219}, "sites": [["Ba", "2b", 0, 0, 0.25], ["Ba", "4f", "1/3", "2/3", 0.0837], ["Zn", "2a", 0, 0, 0], ["Ir", "4f", "1/3", "2/3", 0.6607], ["O", "6h", 0.51, 0.02, 0.25], ["O", "12k", 0.1729, 0.3458, 0.5835]], "relaxed_in": "r²SCAN", "starting_structure": "a calculated one from the Materials Project"}, "ground_state": {"method": "r²SCAN", "program": "dft", "energy_above_hull_meV_per_atom": 9, "magnetic_order": "antiferromagnetic"}, "notes_on_the_results": {"notes": ["Carrier masses, by BoltzTraP2 on the DFT code's bands in r²SCAN without spin–orbit coupling, whose gap is 0.07 eV. They are averaged over the carriers in all of a band edge's valleys at 300 K, with one relaxation time, and over magnetic domains. The figures in these notes are only a guide, and aren't given as values.", "Electrons: 4.21 mₑ in the ab plane and 4.14 along c, with a harmonic mean of 4.18. Their density-of-states mass, with all bands and valleys, is 6.67 mₑ. At the edge's own wavevector, the next band of its spin lies 0.02 eV higher. Among the states within 0.1 eV of the edge, that vertical distance falls to zero.", "Holes: 4.58 mₑ in the ab plane and 0.93 along c, with a harmonic mean of 1.98. Their density-of-states mass, with all bands and valleys, is 3.09 mₑ. At the edge's own wavevector, the next band of its spin lies 0.18 eV lower. Among the states within 0.1 eV of the edge, that vertical distance falls to zero.", "The magnetic cell is twice as large as the crystal's primitive cell. That folds the bands, so the next band can be the same one, brought from another wavevector.", "With a gap under 0.1 eV the masses are unsure, since a slight error in the levels could close it, or change a light mass greatly.", "The remaining notes are on the crystal's structure and ground state.", "Without a U, the gap in r²SCAN of a compound with moments on an open d shell can be several times too narrow.", "By the formula's charges, its Ir has four 5d electrons, and in an octahedron spin–orbit coupling usually leaves such an ion with no moment (J = 0). So the real crystal may well have no moments on Ir, and no order of them. In our tests K₂OsBr₆ and Ba₂YIrO₆ kept their moments even with the coupling, though both are really non-magnetic (Warzanowski et al., doi:10.1103/PhysRevB.108.125120, 2023; and Hammerath et al., arXiv:1707.06027, 2017)."]}, "run_times": {"this_property": ["r²SCAN single point with band energies, 9 runs (60 atoms, 200 k-points, spin-polarised): from 1.8 min (bands at 1 k-point) to 7.1 min (bands at 160 k-points) on 16 vCPUs (AMD EPYC), summing to 46 min.", "BoltzTraP2, band interpolation and Boltzmann transport (60 atoms, 32 bands, 353 irreducible k-points): 7 s on 4 vCPUs (AMD EPYC).", "Together these used 12 vCPU-hours."]}}